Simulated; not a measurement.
{"formula": "Mg4Se3S", "space_group": "Pmn2_1", "property": "spontaneous polarisation and its reversal", "method": {"name": "r²SCAN+rVV10, by the Berry phase along a path from a relaxed non-polar structure, at 0 K", "program": "The DFT code, with our own scripts for that structure, the path, the branch and the barrier", "known_error": "In our tests on 22 ferroelectric phases, the polarisation at 0 K was typically 28% from the one measured at finite temperature and usually too high, by half or more in all five with barriers under 5 meV per atom. At worst it was 6.6 times the measured one in SrBi₂Ta₂O₉ and 3.5 times in Sn₂P₂S₆, or 1.9 and 2.3 times other published values, which we took up only after seeing those misses. No measurement tests the barrier or the field."}, "notes": ["The polarisation is the change from the reference, a non-polar structure halfway to the reversed crystal, on the one branch that the Berry phase follows over 7 points of a path from there to the crystal, which are interpolated and not relaxed. It is the charge that this route carries, and one that moves other atoms, or turns whole molecules, can give another size or the opposite sign.", "The reference was relaxed with its symmetry held, and is given with its own axes, origin and order of sites.", "The shifts of the crystal's sites run from the reference to the crystal, and are measured from the mean of the S atoms.", "The ideal field comes from the path's steepest slope of the energy against the polarisation, with the whole crystal turning over at once. Real crystals switch at far lower fields, by moving the walls between domains, if they don't break down first.", "The remaining notes are on the crystal's structure and ground state.", "The gap in r²SCAN+rVV10 is typically 20 to 30% too narrow, by our tests."], "caution": "Some of these results are doubtful; see the notes after them.", "values": {"spontaneous_polarisation_μC_per_cm2": 51.5, "switching_barrier_upper_bound_meV_per_atom": 46.0, "polar_well_depth_upper_bound_meV_per_atom": 38.7, "ideal_switching_field_upper_bound_MV_per_cm": 19.6, "its_components_along_the_axes_μC_per_cm2": {"c": -51.5}, "quanta_between_branches_μC_per_cm2": {"c": 26.7}, "shifts_along_the_polarisation_Å": {"Mg1": 0.78, "Mg2": 0.9, "Mg3": 0.78, "Se1": 0.0, "Se2": 0.0, "S": 0.0}, "reference_band_gap_eV": 2.89, "reference_energy_above_the_crystal_meV_per_atom": 38.7, "reference_structure": {"space_group": "Pmmn", "origin_choice": 2, "cell": {"a": 5.51, "b": 8.867, "c": 7.687}, "sites": [["Mg", "2a", 0.25, 0.25, 0.1705], ["Mg", "2b", 0.25, 0.75, 0.1521], ["Mg", "4e", 0.25, 0.5071, 0.6719], ["Se", "2a", 0.25, 0.25, 0.8372], ["Se", "4e", 0.25, 0.5021, 0.333], ["S", "2b", 0.25, 0.75, 0.8304]]}}, "structure": {"cell": {"a": 8.321, "b": 7.206, "c": 6.701}, "sites": [["Mg", "2a", 0, 0.1542, 0], ["Mg", "2a", 0, 0.8302, 0.4825], ["Mg", "4b", 0.243, 0.6711, 0.0005], ["Se", "2a", 0, 0.1629, 0.6163], ["Se", "4b", 0.2492, 0.3322, 0.1168], ["S", "2a", 0, 0.8315, 0.1164]], "relaxed_in": "r²SCAN+rVV10", "starting_structure": "a calculated one from the Alexandria database"}, "ground_state": {"method": "r²SCAN+rVV10", "program": "dft", "energy_above_hull_meV_per_atom": 29, "magnetic_order": "none"}, "notes_on_the_results": {"notes": ["The path has a hump, 60% of the way from the crystal to the reference. It may be far smaller or absent on a better path, and another route could be easier. Without the hump, the barrier would be the reference's own height.", "The path has a gap at every point that was calculated.", "The remaining notes are on the crystal's structure and ground state.", "Learned potentials relaxed some other structures of this formula and put them higher, and DFT didn't calculate them, so one may still be lower."]}, "run_times": {"this_property": ["r²SCAN+rVV10 relaxation, 2 runs (16 atoms, 24 k-points): 20 s (2 steps) and 95 s (11 steps) on 16 vCPUs (AMD EPYC).", "r²SCAN+rVV10 single point (16 atoms, 120 k-points): 17 s on 16 vCPUs (Intel Xeon).", "r²SCAN+rVV10 single point with band energies (16 atoms, 24 k-points, bands at 54 k-points): 19 s on 16 vCPUs (Intel Xeon).", "r²SCAN+rVV10 single point with band energies (16 atoms, 24 k-points, bands at 4 k-points): 24 s on 4 vCPUs (AMD EPYC).", "r²SCAN+rVV10 single point with Berry-phase polarisation, 7 runs (16 atoms, 60 k-points): 65 s to 3.1 min each on 4 vCPUs, summing to 16 min.", "Together these used 1.8 vCPU-hours."]}}